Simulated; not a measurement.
{"formula": "TlVAsI6", "space_group": "P312", "property": "relaxed structure and formation energy", "method": {"name": "r²SCAN+U+rVV10 (U = 1 eV on V)", "program": "our DFT code", "known_error": "On oxides and halides with a U in our tests, it missed measured formation enthalpies by 0.03 eV per atom and volumes by 2% on average. Its competing phases and elements may have used any of our builds. Put on one zero, their energies agreed within 0.13 meV per atom in nine of ten, but about one magnetic run in fifty ended in another state."}, "notes": ["A learned potential took the relaxation's first steps, and DFT finished it. No distortion of lower symmetry was looked for, except any that an order of spins or orbitals brings, so the crystal may be unstable against one.", "The values with spin–orbit coupling rest on a further run, with no atom moved and the spins started along c. All the others leave it out. In our tests on six compounds, our DFT code and VASP differed by 0.01 eV per atom on average in the coupling's effect on the formation energy.", "The hull is built from a list of measured and predicted phases of these elements, in the same method. Most of those were relaxed by a learned potential and then loosely by DFT, which in a few left the potential's cell as it was.", "The energies of the metals with a U, and of O₂, F₂ and Cl₂, each have a shift that is fitted to measured formation enthalpies.", "Our list of phases has no other structure of this formula, so none was compared.", "Its gap is called direct or indirect in the zone of the magnetic cell, which is twice as large as the crystal's primitive cell and folds its bands.", "In our tests on five chlorides and bromides, the gap in r²SCAN with a U was up to 1.5 eV too narrow.", "With spin–orbit coupling a gap in r²SCAN+U+rVV10 is usually too narrow, so it needn't be nearer the real one than the gap without.", "r²SCAN+U+rVV10 can choose the wrong magnetic order, or give one to a crystal that really has none."], "caution": "Some of these results are doubtful; see the notes after them.", "values": {"formation_energy_eV_per_atom": -0.462, "energy_above_hull_meV_per_atom": 49, "band_gap_eV": 1.72, "gap_is_direct": false, "least_direct_gap_eV": 1.75, "density_g_per_cm3": 5.22, "volume_Å3_per_atom": 38.61, "magnetic_order": "antiferromagnetic", "kind_of_order_is_decided_in_this_method": true, "net_moment_μB_per_formula_unit": 0.0, "formation_energy_with_spin_orbit_eV_per_atom": -0.433, "band_gap_with_spin_orbit_eV": 1.59, "dimensions_of_bonding": 3, "is_polar": false, "nearest_neighbours_Å": {"V–I": 2.85, "As–I": 2.87, "Tl–I": 3.4}, "neighbours": {"Tl": "6 I at 3.40 Å [TlI₆ octahedron]", "V": "6 I at 2.85 Å [VI₆ octahedron, angles 84 to 96°]", "As": "6 I at 2.87 Å [AsI₆ octahedron, angles 84 to 96°]", "I": "1 V at 2.85 Å, 1 As at 2.87 Å (V–I–As 96°) and 1 Tl at 3.40 Å"}, "lowest_mixture_of_other_formulas": [{"formula": "Tl3As2I9", "space_group": "P2_1/c", "share_of_atoms": 0.518, "formation_energy_eV_per_atom": -0.431, "structure_is_by_analogy": true}, {"formula": "VI2", "space_group": "P-3m1", "share_of_atoms": 0.333, "formation_energy_eV_per_atom": -0.774, "structure_is_from": "the Materials Project"}, {"formula": "AsI3", "space_group": "R-3", "share_of_atoms": 0.148, "formation_energy_eV_per_atom": -0.198, "structure_is_from": "the Materials Project"}], "energy_above_that_mixture_meV_per_atom": 49}, "structure": {"cell": {"a": 7.361, "c": 7.405}, "sites": [["Tl", "1a", 0, 0, 0], ["V", "1d", "1/3", "2/3", 0.5], ["As", "1f", "2/3", "1/3", 0.5], ["I", "6l", 0.0021, 0.3688, 0.7229]], "relaxed_in": "r²SCAN+U+rVV10 (U = 1 eV on V)", "before_relaxation": {"source": "a calculated one from the Alexandria database", "space_group": "P312", "cell": {"a": 7.44, "c": 7.679}, "sites": [["Tl", "1a", 0, 0, 0], ["V", "1d", "1/3", "2/3", 0.5], ["As", "1f", "2/3", "1/3", 0.5], ["I", "6l", 0.008, 0.3747, 0.7127]]}}, "notes_on_the_results": {"notes": ["Through its 6 I, Tl shares corners with 6 V and 6 As. Through its 6 I, V shares edges with 3 As, and corners with 6 Tl. Through its 6 I, As shares edges with 3 V, and corners with 6 Tl.", "The formation energy is relative to hcp Tl, V's fitted energy, grey As and solid I₂.", "The spins lie 7.4 Å or more apart and hardly couple, so they would be paramagnetic at all but the lowest temperatures.", "Occupations of the d shells' natural orbitals, out of 1 for each spin, with U = 1 eV on V: V, majority 0.98 × 3, 0.20 × 2 and minority 0.14 × 2, 0.03 × 3.", "Its band edges weren't searched for again with spin–orbit coupling, so its gap with that may be too wide."]}, "run_times": {"relaxation_and_ground_state": ["The learned potential PET-OMat, first guess at the structure, which DFT may not use (9 atoms): 6 s on 4 vCPUs (AMD EPYC).", "Our DFT code, r²SCAN+U+rVV10 single point, 6 runs (spin-polarised): from 20 s (9 atoms, 3×3×3 k-mesh, light settings) to 35 s (18 atoms, 18 k-points, light settings) on 4 vCPUs (Intel Xeon), summing to 2.7 min.", "Our DFT code, r²SCAN+U+rVV10 single point, 2 runs (18 atoms, spin-polarised, light settings): 13 s (24 k-points) and 28 s (32 k-points) on 16 vCPUs (Intel Xeon).", "Our DFT code, r²SCAN+U+rVV10 relaxation, 4 runs (spin-polarised): from 24 s (9 atoms, 5×5×5 k-mesh, 2 steps) to 60 s (18 atoms, 96 k-points, 2 steps) on 16 vCPUs (Intel Xeon), summing to 2.2 min.", "Our DFT code, r²SCAN+U+rVV10 single point (9 atoms, 3×3×3 k-mesh, light settings): 59 s on 4 vCPUs (Intel Xeon).", "Our DFT code, r²SCAN+U+rVV10 single point with band energies, 4 runs (18 atoms, spin-polarised): from 17 s (12 k-points, bands at 14 k-points) to 2.5 min (96 k-points, bands at 51 k-points) on 16 vCPUs, summing to 6.3 min.", "Our DFT code, r²SCAN+U+rVV10+SOC single point with band energies (18 atoms, 12 k-points, bands at 14 k-points): 2.1 min on 16 vCPUs (Intel Xeon).", "Together these used 3.3 vCPU-hours."]}}